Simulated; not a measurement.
{"formula": "SrCa4P8", "space_group": "C2/m", "property": "point defect", "of": {"defect": "Si on P's site", "site": ["P", "4i", 0.4486, 0, 0.3386]}, "method": {"name": "r²SCAN supercell at one k-point, searched from several starting structures in PBEsol, corrected for its size, and set against HSE06's band edges", "program": "VASP 6.6.1, with our DFT code for the band edges and the permittivity, and pydefect 0.10.1 for the correction", "known_error": "Twenty-four acceptors' levels were 0.26 eV from measured ones on average, and mostly too deep; formation energies were 0.5 eV off for Schottky and Frenkel pairs, nearly all in halides, and a like calculation of neutral oxygen vacancies was 0.8 eV off."}, "notes": ["The remaining notes are on the crystal's structure and ground state.", "The gap in r²SCAN is typically 20 to 30% too narrow, by our tests."], "caution": "Some of these results are doubtful; see the notes after them.", "values": {"host_band_gap_eV": 1.87, "stable_charges": [1, -1], "further_charges_may_be_stable": true, "transition_levels": [{"charges": "+1/-1", "above_valence_band_eV": 0.12, "below_conduction_band_eV": 1.75}], "formation_energy_with_fermi_level_at_valence_band_top_eV": {"+1": 0.71, "-1": 0.94}, "formation_energy_with_fermi_level_in_mid_gap_eV": 0.01, "growth_for_these_energies": {"favours_the_defect": "most", "chemical_potentials_from_elements_at_0_K_eV": {"Si": -0.66, "P": -0.28}, "in_equilibrium_with": ["the phases into which the crystal would decompose, in its place", "solid SrP₂ from the Materials Project", "solid Sr₃P₄ from the Materials Project", "solid Sr₄SiP₄ from the Materials Project"]}}, "structure": {"cell": {"a": 6.993, "b": 11.929, "c": 7.545, "beta": 107.18}, "sites": [["Sr", "2a", 0, 0, 0], ["Ca", "4g", 0, 0.3262, 0], ["Ca", "4h", 0, 0.1645, 0.5], ["P", "4i", 0.2805, 0, 0.7425], ["P", "4i", 0.4486, 0, 0.3386], ["P", "8j", 0.2221, 0.3453, 0.7332]], "relaxed_in": "r²SCAN", "starting_structure": "a calculated one, made by putting other elements into a structure from the Materials Project or the Crystallography Open Database and relaxing it with the learned potential PET-OMat"}, "ground_state": {"method": "r²SCAN", "program": "our DFT code", "energy_above_hull_meV_per_atom": 7, "magnetic_order": "none"}, "notes_on_the_results": {"notes": ["Charges from +1 to −1 were calculated, in a supercell of 52 atoms whose images lie 11.0 Å apart. There, at one mean-value k-point, away from Γ, VASP relaxed eleven defect structures with PBEsol, and then, with r²SCAN, the best at each charge that the defect held. A relaxation stops, often at its first step in the second functional, once it is predicted to gain under 4 meV more in the first or 8 meV in the second, and that gain is counted. One that runs out of steps may have up to 50 meV left. The size correction (after Kumagai and Oba) uses a static permittivity of 14.0 to 15.9 by axis. Of three sites it is on the one that is lowest at a charge of −1, by 2.45 and 2.49 eV in PBEsol. Its other charges were started only there, and on another site its levels may differ.", "Aligned by the mean electrostatic potential, HSE06's valence-band top lies 0.32 eV below r²SCAN's, and its conduction-band bottom 0.15 eV above r²SCAN's, whose gap is 1.40 eV with the supercell's settings. Unless it is said below, a deep level stays put while those edges move, so its depth changes by that edge's shift.", "The level (+1/−1) takes more than one electron at once, but there the charge 0 lies 0.01 eV higher with its hole self-trapped (and its self-interaction taken out), so near that a negative U isn't shown.", "At a charge of −1, it has 4 P at 2.23 to 2.33 Å, where P had 4 P at 2.16 to 2.33 Å. At a charge of +1, it has 3 P at 2.16 to 2.19 Å, where P had 4 P at 2.16 to 2.33 Å (of which 1 P is now 3.05 Å away), and lies 0.3 Å off the site.", "These energies put the crystal 7 meV per atom above its competing phases of other formulas, which is within the functional's error, so it is taken as level with them, which narrows the chemical potentials' range or fixes them.", "These further numbers aren't settled. The distortion that traps the hole costs 0.39 eV, so that its light would peak at 1.38 eV.", "With the Fermi level at the valence-band top, the formation energy is 0.84 eV at a charge of 0. By these runs that charge is never stable.", "With the Fermi level less than 0.93 eV below the conduction-band bottom its energy is below zero, so it would form until it had pushed the Fermi level back.", "The level (+1/−1) lies inside r²SCAN's own valence band, and would leave the gap if it moved with that edge to HSE06's. Only the nearest neighbours are listed, so longer bonds may be left out."]}, "run_times": {"this_property": ["Our DFT code, r²SCAN single point (13 atoms, 32 k-points): 6 s on 4 vCPUs (AMD EPYC).", "Our DFT code, HSE06 single point with band energies (13 atoms, 63 k-points, bands at 6 k-points): 4.2 min on 16 vCPUs (AMD EPYC).", "Our DFT code, r²SCAN single point with band energies (13 atoms, 63 k-points, bands at 4 k-points): 9 s on 4 vCPUs (AMD EPYC).", "Our DFT code, r²SCAN DFPT Γ-point phonons, permittivity and Born charges with their ground state (13 atoms, 84 k-points, further k-points of its own for the field's response): 66 s on 16 vCPUs (AMD EPYC).", "pydefect, finite-size charge corrections, 22 runs: 2 to 3 s each on 4 vCPUs (AMD EPYC), summing to 57 s.", "Its runs, timed or not, include those on the perfect crystal, and any on an element, but not those behind its hull of competing phases."]}}